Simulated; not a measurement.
{"material": "amorphous Ge₄₁Sb₂₃Se₃₆", "family": "infrared chalcogenide glasses", "design": {"base": "Ge", "second": "Se", "second_percent": 36, "third": "Sb", "third_percent": 23, "fourth": null, "fourth_percent": 0}, "nominal_atomic_percent": {"Ge": 41.0, "Sb": 23.0, "Se": 36.0}, "method": "A learned potential (a NEP) cooled 6 melts of about 100 atoms (starting temperature 1200 K) at 0.7 K/ps, under 0.3 GPa, and another, PET-MAD, annealed them. r²SCAN+rVV10 then relaxed each glass's atoms and volume at 0 K. The melts were cooled under a load, which was chosen to bring six trial glasses near their measured densities. So fast a quench leaves more disorder than a real glass has, and the composition may really crystallise or unmix. The cells were relaxed in r²SCAN+rVV10 at one k-point, without spin, first by VASP and then more tightly by our DFT code, which moved a cell's atoms by up to 0.83 Å. The density, the neighbours, the spectrum and HSE06's levels are our DFT code's, of the cells as it left them. The moduli, the formation energy and any dielectric constant are VASP's, of the cells as VASP had left them. A cell counts as relaxed if no force is over 0.15 eV/Å. A learned potential proposes how the ions follow a strain or a field, and directions in which it slides are pinned. That can leave one cell's modulus a fifth too high. The moduli are Voigt's averages, an upper bound. Neighbours are counted within 0.4 Å of the sum of their covalent radii but not across four-membered rings, and their means are over the atoms. The mean bond length averages each kind of bond's median. The formation energy is from the elements' crystals and molecules, whose runs had their own cutoff and k-meshes, with no correction. The electrons' responses are plain r²SCAN's. The spectrum is our DFT code's, of independent electrons on a 2×2×2 mesh, with the empty bands raised by HSE06's shift. Tauc's line is fitted where α is 100,000 to 400,000 per cm. The index is at 1550 nm, from that spectrum alone. The index leaves out the defects' absorption, below the Tauc gap or under 0.25 eV in r²SCAN. A nearly gapless cell's index can be a fifth from the others'. In plain r²SCAN the mean gap of the cells is 0.45 eV at Γ, but 0.19 eV on the spectrum's mesh, so a gap at Γ can overstate a cell's band gap.", "check_against_measurements": {"summary": "Against measurements on chalcogenide films and glasses, this method's mean error, and its root-mean-square error in a change, were: density 3% low and 4% (32 cases, and 1 with no value); Young's modulus 14% low and 20% (32 cases); index 7% high and 11% (18 cases); dielectric constant κ 4% high and 24% (8 cases, and 2 with no value); Tauc gap 22% low and 29% (27 cases). Over amorphous materials of all sorts, they were 1% high and 2% for 50 bond lengths, and 1% high and 13% for 53 coordination numbers. Between like materials the Tauc gap did no better than predicting no change. There were too few cases to judge dielectric constant κ. No formation energy or thermal conductivity was compared. The check didn't have our DFT code's relaxation, spectra and levels, so the errors with those are untested.", "properties": {"density": {"bar": "met", "least_change_taken_as_resolved": "10%"}, "Young's modulus": {"bar": "missed, with an error in a change of 20%, against a bar of 13% and 44% for predicting no change", "least_change_taken_as_resolved": "22%"}, "refractive index": {"bar": "missed, with an error in a change of 11%, against a bar of 3.5% and 22% for predicting no change", "least_change_taken_as_resolved": "13%"}, "mean bond length": {"bar": "missed, with an error in a change of 2.7% among films, against a bar of 2% and 22% for predicting no change", "least_change_taken_as_resolved": "4%"}, "mean coordination number": {"bar": "missed, with an error in a change of 13% (15% among films), against a bar of 10% and 69% for predicting no change", "least_change_taken_as_resolved": "17%"}}, "failed": {"Tauc gap, between like materials": "an error in a change of 29%, against a bar of 9% and 24% for predicting no change"}}, "density_g_per_cm3": {"mean": 5.25, "standard_error": 0.014, "cells": 6}, "youngs_modulus_gpa": null, "refractive_index": {"mean": 4.443, "standard_error": 0.126, "cells": 6}, "tauc_gap_ev": {"mean": 0.43, "standard_error": 0.049, "cells": 6}, "mean_coordination": {"mean": 3.087, "standard_error": 0.014, "cells": 6}, "mean_bond_length_angstrom": {"mean": 2.562, "standard_error": 0.003, "cells": 6}, "formation_energy_ev_per_atom": {"mean": -0.036, "standard_error": 0.003, "cells": 6}, "reuss_lower_bound_on_youngs_modulus_gpa": null, "neighbours": {"Ge": {"Ge": {"number": 1.35, "median_distance_angstrom": 2.499}, "Sb": {"number": 0.809, "median_distance_angstrom": 2.704}, "Se": {"number": 1.634, "median_distance_angstrom": 2.434}}, "Sb": {"Ge": {"number": 1.442, "median_distance_angstrom": 2.704}, "Sb": {"number": 1.116, "median_distance_angstrom": 2.905}, "Se": {"number": 0.594, "median_distance_angstrom": 2.656}}, "Se": {"Ge": {"number": 1.861, "median_distance_angstrom": 2.434}, "Sb": {"number": 0.38, "median_distance_angstrom": 2.656}}}, "spectrum": {"note": "Near and below the gap it includes the defect states that so fast a quench leaves. There one cell's transition can dominate, and so coarse a mesh can exaggerate it. Points that those lowest transitions dominate are left out.", "photon_energy_ev": [0.9, 1.4, 1.9, 2.4, 2.9, 3.4], "epsilon_2": [7.628, 10.272, 12.379, 13.376, 14.575, 14.766]}, "each_cells_hse06_gap_between_levels_at_gamma_ev": [0.81, 0.522, 0.539, 0.677, 0.65, 0.646], "hse06_shift_of_the_spectrum_ev": 0.264, "each_cells_refractive_index": [4.596, 4.722, 4.008, 4.277, 4.256, 4.789], "notes_on_the_results": {"why_null": "Values of youngs_modulus_gpa and reuss_lower_bound_on_youngs_modulus_gpa that aren't known to be sound are left out.", "remarks": ["Cell 1 gave no response to a field. The electrons didn't reach self-consistency.", "Cell 2 gave no response to a field. As VASP had left it, its gap in r²SCAN is under 0.25 eV, which is too narrow for a finite field.", "Cell 3 gave no response to a field. As VASP had left it, its gap in r²SCAN is under 0.25 eV, which is too narrow for a finite field.", "Cell 4 gave no response to a field. As VASP had left it, its gap in r²SCAN is under 0.25 eV, which is too narrow for a finite field.", "HSE06's highest filled and lowest empty levels at Γ may be a defect's.", "HSE06's shift is how much further apart it puts the six levels on each side of the gap, on average, than r²SCAN does.", "Tauc's line is fitted to the cells' mean r²SCAN spectrum of independent electrons, raised by HSE06's shift, where α is 100,000 to 400,000 cm⁻¹.", "The cells that have a spectrum have a mean density of 5.250 g/cm³.", "These cells' mean spectrum absorbs at the index's wavelength (α is about 70,000 cm⁻¹), so that figure is the real part."]}, "run_times": ["melt and quench on a learned NEP in LAMMPS, and an anneal on PET-MAD-S 1.6, 6 runs (97 to 103 atoms): 1,204 to 1,684 s each on 4 vCPUs (AMD EPYC).", "r²SCAN+rVV10 relaxation in our DFT code, 6 runs (97 to 103 atoms): 84 to 193 s each on 8 vCPUs (AMD EPYC).", "r²SCAN optical spectrum and HSE06 levels in our DFT code, 6 runs (97 to 103 atoms): 104 to 326 s each on 16 vCPUs (AMD EPYC, Intel Xeon)."]}